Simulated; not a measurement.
{"formula": "YMgAgZn", "space_group": "F-43m", "property": "relaxed structure and formation energy", "method": {"name": "r²SCAN", "program": "dft", "known_error": "On alloys and other crystals with few anions or none in our tests, it missed measured formation enthalpies by 0.05 eV per atom and volumes by 1.5% on average. Its competing phases and elements may have used one too. Put on one zero, their energies agreed within 0.13 meV per atom in nine of ten, but about one magnetic run in fifty ended in another state."}, "notes": ["A learned potential took the relaxation's first steps, and DFT finished it. No distortion of lower symmetry was looked for, except any that an order of spins or orbitals brings, so the crystal may be unstable against one.", "The hull is built from a list of measured and predicted phases of these elements, in the same method. Most of those were relaxed by a learned potential and then loosely by DFT, which in a few left the potential's cell as it was.", "In our tests the cohesive energies of 22 transition metals missed by 0.4 eV per atom on average, and a compound carries its elements' errors in proportion.", "The states at the Fermi level are averaged over about 0.1 eV.", "The formation energy is relative to hcp Y (ferromagnetic in r²SCAN, unlike the real metal; the moments lower that metal by about 40 meV per Y atom), hcp Mg, fcc Ag and hcp Zn.", "Our list of phases has no other structure of this formula, so none was compared."], "structure": {"cell": {"a": 6.881}, "sites": [["Y", "4a", 0, 0, 0], ["Mg", "4b", 0.5, 0.5, 0.5], ["Ag", "4c", 0.25, 0.25, 0.25], ["Zn", "4d", 0.75, 0.75, 0.75]], "relaxed_in": "r²SCAN", "before_relaxation": {"source": "a calculated one from the Alexandria database", "space_group": "F-43m", "cell": {"a": 6.925}, "sites": [["Y", "4a", 0, 0, 0], ["Mg", "4b", 0.5, 0.5, 0.5], ["Ag", "4c", 0.25, 0.25, 0.25], ["Zn", "4d", 0.75, 0.75, 0.75]]}}, "values": {"formation_energy_eV_per_atom": -0.328, "energy_above_hull_meV_per_atom": 2, "cohesive_energy_eV_per_atom": 2.87, "band_gap_eV": 0.0, "states_at_fermi_level_per_eV_per_atom": 0.45, "unenhanced_sommerfeld_coefficient_mJ_per_K2_per_mol_of_atoms": 1.06, "density_g_per_cm3": 5.84, "volume_Å3_per_atom": 20.36, "magnetic_order": "none", "dimensions_of_bonding": 3, "is_polar": false, "nearest_neighbours_Å": {"Mg–Ag": 2.98, "Y–Ag": 2.98, "Y–Zn": 2.98}, "neighbours": {"Y": "4 Ag at 2.98 Å, 4 Zn at 2.98 Å and 6 Mg at 3.44 Å", "Mg": "4 Ag at 2.98 Å, 4 Zn at 2.98 Å and 6 Y at 3.44 Å", "Ag": "4 Y at 2.98 Å, 4 Mg at 2.98 Å and 6 Zn at 3.44 Å", "Zn": "4 Y at 2.98 Å, 4 Mg at 2.98 Å and 6 Ag at 3.44 Å"}, "lowest_mixture_of_other_formulas": [{"formula": "YZn2", "space_group": "Imma", "share_of_atoms": 0.375, "formation_energy_eV_per_atom": -0.453, "structure_is_by_analogy": true}, {"formula": "YMgAg", "space_group": "P-62m", "share_of_atoms": 0.375, "formation_energy_eV_per_atom": -0.284, "structure_is_from": "the Materials Project"}, {"formula": "MgAg", "space_group": "Pm-3m", "share_of_atoms": 0.25, "formation_energy_eV_per_atom": -0.211, "structure_is_from": "the Materials Project"}], "energy_above_that_mixture_meV_per_atom": 2}, "notes_on_the_results": {"notes": ["No lower state came from starting with parallel or opposed spins."]}, "run_times": {"relaxation_and_ground_state": ["The learned potential PET-MAD, first guess at the structure, which DFT may not use (4 atoms): 12 s on 4 vCPUs (AMD EPYC).", "r²SCAN single point, 9 runs: from 6 s (4 atoms, 7×7×7 k-mesh, light settings) to 21 s (8 atoms, 256 k-points, spin-polarised, light settings) on 4 vCPUs (AMD EPYC), summing to 90 s.", "r²SCAN relaxation, 2 runs (4 atoms, 4 steps): 8 s (8×8×8 k-mesh) and 20 s (14×14×14 k-mesh) on 4 vCPUs (AMD EPYC).", "r²SCAN single point with band energies (4 atoms, 8×8×8 k-mesh, bands at 108 k-points): 10 s on 4 vCPUs (AMD EPYC).", "Together these used 9.3 vCPU-minutes."]}}